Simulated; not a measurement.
{"material": "amorphous Ba₀.₇Zr₀.₃O₁.₃ on Si", "family": "amorphous insulators on silicon, germanium and other cubic channels", "design": {"channel": "Si", "host": "Ba", "guest": "Zr", "share": 0.3, "nitrogen": 0}, "what": "one periodic stack of amorphous Ba₀.₇Zr₀.₃O₁.₃ and Si(001), with two interfaces", "formula": "Ba31Zr13O73Si88", "method": "A stack is periodic, with two abrupt interfaces on Si(001), and has no native oxide, interlayer, hydrogen or fixed charge. The insulator has just enough extra anions to take the electrons of the faces' cut bonds. The insulator was melted and quenched between the faces by the learned potential PET-MAD, with every mass set to 25 u, under restraints that keep the channel whole, its back bonds free of anions, the anions apart and the film unpolarised. Then r²SCAN relaxed it for up to about eight steps at one k-point, with the channel's inner planes held, and lined up the two sides by the potentials at their atoms. The insulator's edges are medians over 6 cells of the glass alone, which PET-MAD quenched and r²SCAN relaxed. They are from PBE0 with 1/ε∞ of exact exchange, in one snapshot of PET-MAD's zero-point and 300 K vibrations. The channel's edges are HSE06's at r²SCAN's lattice, with the valence edge raised as spin–orbit coupling raises r²SCAN's. The code is our DFT code, but for the channel's lattice and spin–orbit shift and the glass's ε∞, which are VASP's.", "check_against_measurements": {"summary": "This method failed its check, against internal photoemission from one group on 12 channels and photoemission from seven groups on silicon. Between channels, a change in the insulator's conduction edge over the channel's valence edge was 0.68 eV off (root mean square), where 0.5 was allowed and predicting no change gives 0.70. A change of insulator was 0.69 eV off for electrons, against 0.64, and 0.87 for holes, against 0.92. Without silica, both were about twice as far off as predicting no change. Against internal photoemission, the conduction edges of insulators other than silica lay 0.5 eV too low on silicon, on average, and 0.5 eV too high on germanium. Barriers for holes were 0.7 eV too high on average, and Al₂O₃'s and HfO₂'s on silicon 0.9 to 2.3 eV too high. Nine of the alloy channels weren't compared, SiGe among them. The channel's gap, which the barrier for electrons subtracts, is unchecked, as are the density, the permittivity and the bonds.", "properties": {}}, "caveats": ["The potential feels no long-range field, and it sets where the ions near the interface end up, and so the interface's dipole. Melting eight pairs again in r²SCAN moved their mean barriers by up to 0.7 eV, and the standard errors leave that out.", "A stack has a gap if r²SCAN gives it over 0.3 eV at its one k-point. The others are averaged in, and the mean is unsound if they are the majority.", "By our own rule, a cell is partly crystallised if its cations' strongest Bragg peak is over half a perfect crystal's. Glassy ones have 0.15 to 0.4 of it, and some lie between.", "The hybrid's gaps of these glasses can miss those of real films by about 2 eV either way. Silica's is 9.9 eV against a measured 8.9 (Afanas'ev and Stesmans, 2000)."], "this_stack": {"electron_barrier_ev": 0.803, "hole_barrier_ev": 2.965, "r2scan_gap_at_one_k_point_ev": 1.192}, "mean_of_all_stacks": {"electron_barrier_ev": 1.215, "hole_barrier_ev": 2.553, "percent_with_a_gap": 90.0}, "partly_crystallised": false, "strongest_bragg_peak_of_the_cations": 0.315, "mean_atom_of_the_channel_faces": {"bonds_to_insulator_anions": 2.0, "bonds_to_insulator_cations": 0.0, "bonds_along_the_face": 0.0, "share_with_under_four_bonds": 0.0}, "largest_force_left_ev_angstrom": 0.07, "quench_ps": 13.8, "structure_from_learned_potential": {"lattice_angstrom": [[10.88, 0.0, 0.0], [0.0, 10.88, 0.0], [0.0, 0.0, 36.011]], "sites_fractional": [["Si", 0.0117, 0.023, 0.381], ["Si", 0.2223, 0.241, 0.3816], ["Si", 0.0196, 0.5237, 0.3804], ["Si", 0.2252, 0.744, 0.3762], ["Si", 0.5248, 0.0217, 0.3785], ["Si", 0.7372, 0.2337, 0.3779], ["Si", 0.5206, 0.5306, 0.3749], ["Si", 0.7375, 0.7372, 0.3807], ["Si", 0.1231, 0.3803, 0.3417], ["Si", 0.372, 0.1302, 0.344], ["Si", 0.1154, 0.8815, 0.3397], ["Si", 0.3733, 0.6355, 0.3402], ["Si", 0.6278, 0.3798, 0.3405], ["Si", 0.8767, 0.1274, 0.3401], ["Si", 0.6294, 0.8773, 0.3413], ["Si", 0.8768, 0.6285, 0.3416], ["Si", 0.0013, 0.2535, 0.3027], ["Si", 0.2515, 0.0027, 0.3036], ["Si", 0.9974, 0.7516, 0.302], ["Si", 0.252, 0.5018, 0.3031], ["Si", 0.4988, 0.2516, 0.3037], ["Si", 0.7527, 0.0004, 0.3024], ["Si", 0.5021, 0.7551, 0.3024], ["Si", 0.7544, 0.5015, 0.3026], ["Si", 0.125, 0.125, 0.2644], ["Si", 0.375, 0.375, 0.2644], ["Si", 0.125, 0.625, 0.2644], ["Si", 0.375, 0.875, 0.2644], ["Si", 0.625, 0.125, 0.2644], ["Si", 0.875, 0.375, 0.2644], ["Si", 0.625, 0.625, 0.2644], ["Si", 0.875, 0.875, 0.2644], ["Si", 0.0, 0.0, 0.2266], ["Si", 0.25, 0.25, 0.2266], ["Si", 0.0, 0.5, 0.2266], ["Si", 0.25, 0.75, 0.2266], ["Si", 0.5, 0.0, 0.2266], ["Si", 0.75, 0.25, 0.2266], ["Si", 0.5, 0.5, 0.2266], ["Si", 0.75, 0.75, 0.2266], ["Si", 0.125, 0.375, 0.1888], ["Si", 0.375, 0.125, 0.1888], ["Si", 0.125, 0.875, 0.1888], ["Si", 0.375, 0.625, 0.1888], ["Si", 0.625, 0.375, 0.1888], ["Si", 0.875, 0.125, 0.1888], ["Si", 0.625, 0.875, 0.1888], ["Si", 0.875, 0.625, 0.1888], ["Si", 0.0, 0.25, 0.1511], ["Si", 0.25, 0.0, 0.1511], ["Si", 0.0, 0.75, 0.1511], ["Si", 0.25, 0.5, 0.1511], ["Si", 0.5, 0.25, 0.1511], ["Si", 0.75, 0.0, 0.1511], ["Si", 0.5, 0.75, 0.1511], ["Si", 0.75, 0.5, 0.1511], ["Si", 0.125, 0.125, 0.1133], ["Si", 0.375, 0.375, 0.1133], ["Si", 0.125, 0.625, 0.1133], ["Si", 0.375, 0.875, 0.1133], ["Si", 0.625, 0.125, 0.1133], ["Si", 0.875, 0.375, 0.1133], ["Si", 0.625, 0.625, 0.1133], ["Si", 0.875, 0.875, 0.1133], ["Si", 0.9976, 0.0031, 0.0745], ["Si", 0.2454, 0.252, 0.0748], ["Si", 0.0003, 0.5018, 0.0734], ["Si", 0.2449, 0.75, 0.0757], ["Si", 0.499, 0.0029, 0.0759], ["Si", 0.7483, 0.2501, 0.0748], ["Si", 0.5029, 0.4979, 0.0753], ["Si", 0.7498, 0.7477, 0.0755], ["Si", 0.1244, 0.3753, 0.0342], ["Si", 0.3699, 0.1242, 0.0381], ["Si", 0.1191, 0.8738, 0.0369], ["Si", 0.3706, 0.6205, 0.04], ["Si", 0.6256, 0.373, 0.0356], ["Si", 0.8705, 0.1272, 0.0358], ["Si", 0.6238, 0.8751, 0.0395], ["Si", 0.8695, 0.6248, 0.035], ["Si", 0.9787, 0.2659, 0.9967], ["Si", 0.2672, 0.9764, 0.0009], ["Si", 0.9714, 0.775, 0.9985], ["Si", 0.2748, 0.484, 0.998], ["Si", 0.479, 0.2621, 0.0002], ["Si", 0.7546, 0.9854, 0.9994], ["Si", 0.4792, 0.7629, 0.0055], ["Si", 0.7672, 0.4771, 0.9958], ["O", 0.7892, 0.262, 0.4193], ["Zr", 0.1804, 0.0419, 0.5503], ["O", 0.8053, 0.5187, 0.6517], ["O", 0.3131, 0.9668, 0.5115], ["O", 0.1129, 0.4863, 0.7398], ["O", 0.9017, 0.3499, 0.8421], ["O", 0.823, 0.0558, 0.7548], ["Ba", 0.1176, 0.6322, 0.9046], ["O", 0.5255, 0.7093, 0.9666], ["Ba", 0.7129, 0.0229, 0.4514], ["O", 0.811, 0.3919, 0.5111], ["O", 0.867, 0.8854, 0.9888], ["Ba", 0.2497, 0.9862, 0.8377], ["O", 0.5807, 0.0104, 0.7133], ["O", 0.0044, 0.7328, 0.957], ["O", 0.693, 0.0168, 0.9596], ["O", 0.3499, 0.6472, 0.5672], ["Ba", 0.1386, 0.3463, 0.8397], ["O", 0.9013, 0.3241, 0.6187], ["Ba", 0.9224, 0.8555, 0.6172], ["Zr", 0.6646, 0.6384, 0.6552], ["O", 0.1931, 0.8264, 0.6429], ["Zr", 0.4262, 0.0415, 0.7515], ["Ba", 0.0787, 0.037, 0.7421], ["O", 0.5892, 0.6489, 0.707], ["Ba", 0.0356, 0.7486, 0.447], ["Zr", 0.2016, 0.6946, 0.6053], ["O", 0.076, 0.1324, 0.5135], ["Zr", 0.9636, 0.7663, 0.8253], ["O", 0.5936, 0.5135, 0.5555], ["O", 0.0294, 0.6485, 0.5995], ["Ba", 0.2349, 0.6307, 0.7784], ["O", 0.228, 0.0156, 0.9596], ["O", 0.0566, 0.2523, 0.7745], ["O", 0.672, 0.1519, 0.5165], ["O", 0.5809, 0.439, 0.6561], ["O", 0.4679, 0.9127, 0.7875], ["O", 0.2442, 0.8174, 0.4143], ["O", 0.6108, 0.298, 0.8931], ["O", 0.6334, 0.1261, 0.3864], ["Zr", 0.3182, 0.7821, 0.5252], ["Ba", 0.4744, 0.28, 0.8314], ["Ba", 0.4133, 0.4264, 0.6066], ["O", 0.3799, 0.3743, 0.9887], ["Zr", 0.7022, 0.1651, 0.7317], ["O", 0.06, 0.9004, 0.8002], ["Zr", 0.7302, 0.3334, 0.6393], ["O", 0.4987, 0.9783, 0.4206], ["Ba", 0.2521, 0.2373, 0.9314], ["O", 0.5038, 0.6645, 0.627], ["O", 0.7238, 0.828, 0.668], ["O", 0.51, 0.8074, 0.535], ["O", 0.7749, 0.0968, 0.8888], ["O", 0.2453, 0.5328, 0.9569], ["Ba", 0.3883, 0.7877, 0.6795], ["Ba", 0.2451, 0.0707, 0.6446], ["O", 0.1179, 0.1305, 0.3899], ["O", 0.9718, 0.4888, 0.4217], ["Ba", 0.2866, 0.0241, 0.4448], ["Ba", 0.8986, 0.1235, 0.8268], ["O", 0.3374, 0.4247, 0.7753], ["Ba", 0.0004, 0.259, 0.4552], ["O", 0.8219, 0.7214, 0.7947], ["Zr", 0.645, 0.9958, 0.6539], ["O", 0.4913, 0.0429, 0.883], ["O", 0.5412, 0.3873, 0.4882], ["O", 0.561, 0.7241, 0.8868], ["O", 0.7364, 0.0144, 0.607], ["Ba", 0.3912, 0.8544, 0.9208], ["O", 0.7889, 0.7721, 0.4213], ["Zr", 0.5558, 0.6788, 0.5726], ["O", 0.5501, 0.192, 0.763], ["Zr", 0.2036, 0.3205, 0.7482], ["O", 0.1909, 0.8283, 0.8857], ["O", 0.2458, 0.2833, 0.4241], ["O", 0.6308, 0.6298, 0.3866], ["Zr", 0.6486, 0.3342, 0.5276], ["O", 0.1114, 0.1379, 0.8709], ["O", 0.2022, 0.2592, 0.6968], ["Ba", 0.5298, 0.4309, 0.7248], ["O", 0.7451, 0.3419, 0.7372], ["O", 0.6569, 0.2973, 0.5891], ["O", 0.0694, 0.6139, 0.8267], ["O", 0.2389, 0.6846, 0.4871], ["O", 0.51, 0.2048, 0.9598], ["Ba", 0.4914, 0.5, 0.9208], ["O", 0.7236, 0.5156, 0.9546], ["Ba", 0.6359, 0.8618, 0.8425], ["Ba", 0.7127, 0.4799, 0.4441], ["O", 0.2453, 0.5502, 0.6378], ["O", 0.0202, 0.2162, 0.9566], ["O", 0.8752, 0.3735, 0.9873], ["O", 0.1282, 0.63, 0.3889], ["O", 0.8844, 0.8162, 0.8721], ["Ba", 0.7402, 0.746, 0.9338], ["O", 0.7228, 0.7028, 0.597], ["O", 0.1896, 0.8409, 0.5614], ["O", 0.9673, 0.9873, 0.4226], ["O", 0.3752, 0.8701, 0.9947], ["O", 0.4784, 0.9762, 0.636], ["Ba", 0.8809, 0.163, 0.5661], ["O", 0.2945, 0.1509, 0.7766], ["O", 0.3304, 0.3792, 0.878], ["O", 0.2989, 0.9674, 0.7177], ["O", 0.7075, 0.1768, 0.6725], ["O", 0.4815, 0.4763, 0.4141], ["Ba", 0.8976, 0.4585, 0.7793], ["Ba", 0.0524, 0.4528, 0.6646], ["Ba", 0.8419, 0.3346, 0.9074], ["O", 0.0578, 0.0401, 0.5928], ["Ba", 0.3393, 0.4666, 0.4649], ["O", 0.3058, 0.139, 0.5776], ["Ba", 0.0127, 0.9805, 0.9198], ["Ba", 0.5223, 0.0373, 0.5618], ["Zr", 0.6142, 0.1284, 0.9141], ["Ba", 0.8604, 0.5257, 0.5737], ["Ba", 0.701, 0.8246, 0.7417]]}, "structure_after_r2scan": {"lattice_angstrom": [[10.88, 0.0, 0.0], [0.0, 10.88, 0.0], [0.0, 0.0, 36.011]], "sites_fractional": [["Si", 0.0112, 0.0198, 0.3795], ["Si", 0.2232, 0.2359, 0.3803], ["Si", 0.0192, 0.5215, 0.38], ["Si", 0.2256, 0.7418, 0.3757], ["Si", 0.5258, 0.0196, 0.377], ["Si", 0.7379, 0.2312, 0.3766], ["Si", 0.5228, 0.5289, 0.3751], ["Si", 0.7376, 0.7361, 0.3803], ["Si", 0.1236, 0.3781, 0.3416], ["Si", 0.3727, 0.1284, 0.3433], ["Si", 0.1161, 0.8783, 0.3391], ["Si", 0.3748, 0.6337, 0.3406], ["Si", 0.6283, 0.3793, 0.3403], ["Si", 0.8768, 0.1258, 0.3391], ["Si", 0.6297, 0.8754, 0.3406], ["Si", 0.8767, 0.6273, 0.3415], ["Si", 0.0016, 0.2528, 0.3022], ["Si", 0.2507, 0.0017, 0.3032], ["Si", 0.9969, 0.7502, 0.3017], ["Si", 0.252, 0.5015, 0.3031], ["Si", 0.4995, 0.2512, 0.3034], ["Si", 0.752, 0.9993, 0.3018], ["Si", 0.5017, 0.7536, 0.3022], ["Si", 0.7541, 0.5014, 0.3023], ["Si", 0.125, 0.125, 0.2644], ["Si", 0.375, 0.375, 0.2644], ["Si", 0.125, 0.625, 0.2644], ["Si", 0.375, 0.875, 0.2644], ["Si", 0.625, 0.125, 0.2644], ["Si", 0.875, 0.375, 0.2644], ["Si", 0.625, 0.625, 0.2644], ["Si", 0.875, 0.875, 0.2644], ["Si", 0.0, 0.0, 0.2266], ["Si", 0.25, 0.25, 0.2266], ["Si", 0.0, 0.5, 0.2266], ["Si", 0.25, 0.75, 0.2266], ["Si", 0.5, 0.0, 0.2266], ["Si", 0.75, 0.25, 0.2266], ["Si", 0.5, 0.5, 0.2266], ["Si", 0.75, 0.75, 0.2266], ["Si", 0.125, 0.375, 0.1888], ["Si", 0.375, 0.125, 0.1888], ["Si", 0.125, 0.875, 0.1888], ["Si", 0.375, 0.625, 0.1888], ["Si", 0.625, 0.375, 0.1888], ["Si", 0.875, 0.125, 0.1888], ["Si", 0.625, 0.875, 0.1888], ["Si", 0.875, 0.625, 0.1888], ["Si", 0.0, 0.25, 0.1511], ["Si", 0.25, 0.0, 0.1511], ["Si", 0.0, 0.75, 0.1511], ["Si", 0.25, 0.5, 0.1511], ["Si", 0.5, 0.25, 0.1511], ["Si", 0.75, 0.0, 0.1511], ["Si", 0.5, 0.75, 0.1511], ["Si", 0.75, 0.5, 0.1511], ["Si", 0.125, 0.125, 0.1133], ["Si", 0.375, 0.375, 0.1133], ["Si", 0.125, 0.625, 0.1133], ["Si", 0.375, 0.875, 0.1133], ["Si", 0.625, 0.125, 0.1133], ["Si", 0.875, 0.375, 0.1133], ["Si", 0.625, 0.625, 0.1133], ["Si", 0.875, 0.875, 0.1133], ["Si", 0.998, 0.0023, 0.0744], ["Si", 0.2477, 0.2503, 0.075], ["Si", 0.0014, 0.5008, 0.0737], ["Si", 0.2459, 0.7494, 0.0755], ["Si", 0.5003, 0.0013, 0.0762], ["Si", 0.7498, 0.2496, 0.0749], ["Si", 0.503, 0.4976, 0.0754], ["Si", 0.751, 0.7468, 0.0757], ["Si", 0.1258, 0.3738, 0.0349], ["Si", 0.3737, 0.1233, 0.0381], ["Si", 0.1214, 0.8744, 0.0367], ["Si", 0.3714, 0.6197, 0.0398], ["Si", 0.6281, 0.3743, 0.036], ["Si", 0.8713, 0.1265, 0.0354], ["Si", 0.6246, 0.8733, 0.0399], ["Si", 0.8721, 0.6246, 0.0353], ["Si", 0.9812, 0.2662, 0.9972], ["Si", 0.2711, 0.9763, 0.0009], ["Si", 0.9736, 0.7746, 0.9988], ["Si", 0.2761, 0.4804, 0.9987], ["Si", 0.4843, 0.2617, 0.0007], ["Si", 0.755, 0.9826, 0.9999], ["Si", 0.4813, 0.7614, 0.0053], ["Si", 0.7704, 0.4775, 0.9965], ["O", 0.7928, 0.2585, 0.4179], ["Zr", 0.1809, 0.025, 0.5492], ["O", 0.8108, 0.5064, 0.6511], ["O", 0.3126, 0.9494, 0.5106], ["O", 0.1213, 0.4774, 0.7396], ["O", 0.9085, 0.3461, 0.8409], ["O", 0.8308, 0.0439, 0.7542], ["Ba", 0.1258, 0.6342, 0.906], ["O", 0.5283, 0.7096, 0.966], ["Ba", 0.7196, 0.0083, 0.4479], ["O", 0.8119, 0.3773, 0.5107], ["O", 0.8686, 0.8847, 0.9891], ["Ba", 0.2566, 0.9803, 0.8372], ["O", 0.589, 0.9973, 0.712], ["O", 0.0048, 0.734, 0.9566], ["O", 0.6905, 0.0092, 0.9599], ["O", 0.3515, 0.6337, 0.5672], ["Ba", 0.1454, 0.3484, 0.8402], ["O", 0.9087, 0.3099, 0.6189], ["Ba", 0.9256, 0.8378, 0.615], ["Zr", 0.6707, 0.6255, 0.6543], ["O", 0.1944, 0.8143, 0.6421], ["Zr", 0.4347, 0.0314, 0.75], ["Ba", 0.0889, 0.0301, 0.7419], ["O", 0.5955, 0.6398, 0.706], ["Ba", 0.0364, 0.7468, 0.4459], ["Zr", 0.205, 0.6807, 0.605], ["O", 0.0764, 0.1157, 0.513], ["Zr", 0.9722, 0.758, 0.824], ["O", 0.592, 0.4962, 0.5549], ["O", 0.035, 0.6275, 0.6001], ["Ba", 0.2429, 0.6253, 0.7782], ["O", 0.234, 0.0174, 0.9593], ["O", 0.0671, 0.2458, 0.7755], ["O", 0.6753, 0.1362, 0.5177], ["O", 0.5873, 0.4238, 0.6568], ["O", 0.4773, 0.9049, 0.7863], ["O", 0.2431, 0.8149, 0.4143], ["O", 0.621, 0.3005, 0.8931], ["O", 0.6329, 0.1253, 0.3855], ["Zr", 0.3175, 0.7654, 0.5241], ["Ba", 0.4823, 0.274, 0.8329], ["Ba", 0.4191, 0.4136, 0.6079], ["O", 0.3832, 0.3724, 0.9896], ["Zr", 0.711, 0.152, 0.7301], ["O", 0.0755, 0.8841, 0.7981], ["Zr", 0.738, 0.3201, 0.6397], ["O", 0.5015, 0.972, 0.4189], ["Ba", 0.2558, 0.2403, 0.9332], ["O", 0.5091, 0.6477, 0.6265], ["O", 0.7338, 0.8144, 0.6665], ["O", 0.511, 0.7883, 0.5334], ["O", 0.7951, 0.1087, 0.8934], ["O", 0.2452, 0.5226, 0.9567], ["Ba", 0.3911, 0.7716, 0.6788], ["Ba", 0.2476, 0.0555, 0.6435], ["O", 0.1199, 0.1244, 0.3886], ["O", 0.9713, 0.4866, 0.4215], ["Ba", 0.2936, 0.0204, 0.4439], ["Ba", 0.9107, 0.1197, 0.8286], ["O", 0.3449, 0.4159, 0.7759], ["Ba", 0.0027, 0.2496, 0.4528], ["O", 0.8363, 0.7063, 0.7921], ["Zr", 0.6508, 0.9804, 0.6526], ["O", 0.5147, 0.043, 0.8812], ["O", 0.542, 0.3662, 0.4876], ["O", 0.5679, 0.7226, 0.8857], ["O", 0.7394, 0.9965, 0.6052], ["Ba", 0.4047, 0.8614, 0.9208], ["O", 0.7892, 0.7759, 0.4207], ["Zr", 0.5574, 0.6621, 0.5716], ["O", 0.5575, 0.1842, 0.7602], ["Zr", 0.2121, 0.3118, 0.7484], ["O", 0.2021, 0.8298, 0.8869], ["O", 0.2465, 0.2758, 0.4233], ["O", 0.632, 0.6285, 0.3877], ["Zr", 0.6504, 0.3186, 0.5272], ["O", 0.1175, 0.1334, 0.8694], ["O", 0.2054, 0.2477, 0.6972], ["Ba", 0.5411, 0.4211, 0.7262], ["O", 0.7581, 0.3283, 0.7337], ["O", 0.6654, 0.2865, 0.5896], ["O", 0.0794, 0.6071, 0.8277], ["O", 0.2356, 0.6675, 0.4869], ["O", 0.518, 0.2084, 0.9598], ["Ba", 0.4981, 0.4966, 0.9223], ["O", 0.7276, 0.5173, 0.9549], ["Ba", 0.6445, 0.8599, 0.8417], ["Ba", 0.7139, 0.4695, 0.4437], ["O", 0.2535, 0.5426, 0.6393], ["O", 0.0253, 0.2198, 0.9566], ["O", 0.8771, 0.3731, 0.9872], ["O", 0.1288, 0.6273, 0.3882], ["O", 0.8882, 0.8209, 0.8687], ["Ba", 0.7441, 0.7455, 0.9343], ["O", 0.7261, 0.6857, 0.5953], ["O", 0.1863, 0.8233, 0.5601], ["O", 0.9647, 0.9864, 0.4213], ["O", 0.3771, 0.8683, 0.9941], ["O", 0.484, 0.9585, 0.635], ["Ba", 0.882, 0.1488, 0.5655], ["O", 0.3021, 0.1393, 0.7747], ["O", 0.3389, 0.372, 0.878], ["O", 0.3078, 0.9559, 0.7163], ["O", 0.716, 0.1597, 0.6708], ["O", 0.4848, 0.4722, 0.4144], ["Ba", 0.9065, 0.4492, 0.7777], ["Ba", 0.0584, 0.4409, 0.6646], ["Ba", 0.851, 0.3425, 0.9076], ["O", 0.0604, 0.0236, 0.5921], ["Ba", 0.3397, 0.4536, 0.4639], ["O", 0.308, 0.1206, 0.5764], ["Ba", 0.0181, 0.9839, 0.9213], ["Ba", 0.5239, 0.0178, 0.5604], ["Zr", 0.6278, 0.1315, 0.9151], ["Ba", 0.8631, 0.5071, 0.5734], ["Ba", 0.711, 0.8134, 0.7406]]}, "definitions": "The barrier for holes is the channel's valence edge less the insulator's, and that for electrons is the insulator's conduction edge less the channel's. By our own rule, the glass's valence edge passes over one filled level for every 20 anions, which in oxides usually puts it 0.2 to 0.7 eV under the highest, and with nitrogen can put it further. Its conduction edge passes over up to as many empty levels that are spread over fewer than ten atoms.", "run_times": ["r²SCAN and HSE06 on the channel's crystal in our DFT code (8 atoms): 26 s on 16 vCPUs (Intel Xeon).", "melt, quench and vibrations of the glass with PET-MAD, 6 runs (92 atoms): 1,248 to 2,220 s each on 4 vCPUs (AMD EPYC, Intel Xeon).", "r²SCAN relaxation of the glass in our DFT code, 6 runs (92 atoms): 288 to 543 s each on 16 vCPUs (AMD EPYC, Intel Xeon).", "levels of the glass in our DFT code, once with HSE06 and twice with dielectric-dependent PBE0, 6 runs (92 atoms): 293 to 688 s each on 16 vCPUs (AMD EPYC, Intel Xeon).", "melt and quench of the insulator on the channel with PET-MAD, 10 runs (205 atoms): 508 to 1,392 s each on 16 vCPUs (AMD EPYC, Intel Xeon).", "r²SCAN relaxation of the stack in our DFT code, 10 runs (205 atoms): 138 to 370 s each on 16 vCPUs (AMD EPYC, Intel Xeon)."]}